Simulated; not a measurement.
{"formula": "Sc4PdZn3", "space_group": "P4/mmm", "property": "Bader charges", "method": {"name": "r²SCAN, with Bader's analysis of the density", "program": "our DFT code", "known_error": "In our tests on over 100 crystals, our DFT code's and VASP's mean charges of an element differed by 0.01 e in the median, and by about 0.3 e at most, in perchlorates, where our DFT code's match a calculation with all the electrons."}, "notes": ["Sites are numbered by element in the order of the structure's list, and are given only where an element's atoms differ by 0.05 e or more.", "A Bader charge is not an oxidation state: in a salt it's usually smaller, and in an alloy it also counts how the atoms share the space.", "Our own script averages the atoms' charges, and gives any maximum of the density on a bond between two like atoms of a non-metal or metalloid to those atoms.", "Electrons between the atoms, as in an electride, count as an atom's unless the density has a maximum there."], "structure": {"cell": {"a": 3.328, "c": 13.222}, "sites": [["Sc", "2g", 0, 0, 0.1219], ["Sc", "2g", 0, 0, 0.3739], ["Pd", "1c", 0.5, 0.5, 0], ["Zn", "1d", 0.5, 0.5, 0.5], ["Zn", "2h", 0.5, 0.5, 0.2492]], "relaxed_in": "r²SCAN", "starting_structure": "a calculated one from the Alexandria database"}, "values": {"mean_charges_e": {"Sc": 1.49, "Pd": -1.75, "Zn": -1.4}, "charges_of_unlike_sites_e": {"Sc1": 1.53, "Sc2": 1.45, "Zn1": -1.45, "Zn2": -1.38}, "mean_basin_volumes_Å3": {"Sc": 11.9, "Pd": 26.0, "Zn": 24.2}}, "ground_state": {"method": "r²SCAN", "program": "our DFT code", "energy_above_hull_meV_per_atom": 0, "magnetic_order": "none"}, "run_times": {"this_property": ["Our DFT code, r²SCAN single point with Bader charges (8 atoms, 676 k-points): 25 s on 4 vCPUs (AMD EPYC)."]}}